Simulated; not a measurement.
{"formula": "SrMgNiH4", "space_group": "P2_13", "property": "lattice thermal conductivity", "of": {"temperature_K": 300}, "method": {"name": "the phonons' Boltzmann equation with three-phonon, four-phonon and isotope scattering, and wave-like tunnelling between branches, on forces from r²SCAN", "program": "The DFT code, phono3py 4.13 and FourPhonon 1.3, with our own scripts for the force constants", "known_error": "Our test against measurement left out runs that failed such a check."}, "notes": ["Wavevectors q are in the reciprocal axes of the conventional cell.", "The remaining notes are on the crystal's structure and ground state.", "The gap in r²SCAN is typically 20 to 30% too narrow, by our tests."], "caution": "Some of these results are doubtful; see the notes after them.", "structure": {"cell": {"a": 6.873}, "sites": [["Sr", "4a", 0.337, 0.337, 0.337], ["Mg", "4a", 0.652, 0.652, 0.652], ["Ni", "4a", 0.0612, 0.0612, 0.0612], ["H", "4a", 0.9279, 0.9279, 0.9279], ["H", "12b", 0.0398, 0.5816, 0.2337]], "relaxed_in": "r²SCAN", "starting_structure": "a measured one, of the deuterated compound, from the Crystallography Open Database"}, "values": {"conductivity_W_per_m_K": null}, "ground_state": {"method": "r²SCAN", "program": "dft", "energy_above_hull_meV_per_atom": 0, "magnetic_order": "none"}, "notes_on_the_results": {"notes": ["The conductivity isn't settled, since the mesh of phonons is too coarse for it.", "The solution itself came to 2.13 W/(m K), as a mean over directions. That and the figures below may be far off, and count as no values. The force constants were fitted to the forces in 50 randomly displaced supercells, with Born charges found by perturbation theory with r²SCAN.", "The heat capacity is 2.08 MJ/(m³ K). In displacements as large as classical thermal motion's, the cubic forces are 26% of the harmonic ones. The strongest bonds set that figure, which says little of a loosely held atom. Over all the modes, most of which carry little heat, the phonons' widths are on average 7.1% of their frequencies, and would be 2.2% without four-phonon scattering. Four-phonon collisions make 11% of the scattering of those that carry the heat.", "Half of the heat is carried by phonons below 47 cm⁻¹, and nine tenths below 130, in a spectrum that reaches 1614 and whose widest gap runs from 822 to 1497. Half is carried by free paths of over 31 nm, in modes that hold 0.49% of the heat capacity. Half is carried by phonons that are faster than 2.5 km/s, and half by those that live longer than 12 ps. These medians follow whichever modes still carry the heat, so more scattering can raise them.", "By frequency, 32% of the heat is carried below 40 cm⁻¹, and from there, in steps of 20 cm⁻¹, the shares are 39, 7, 6, 4, 3, 4 and 2%, with 3% above 180. By branch, counted from the lowest at each wavevector, the first 6 carry 29, 24, 22, 3, 2 and 1%, and the other 78 together 19%.", "These are the 8 modes with the largest shares of the heat on this mesh of 125 wavevectors, each with its number of equivalent wavevectors, its frequency, speed and lifetime, and their joint share: branch 3 at q = (1/5, 0, 0), ×6, 47 cm⁻¹, 4.3 km/s, 18 ps, 20.0%; branch 1 at q = (1/5, 1/5, 0), ×12, 38 cm⁻¹, 2.6 km/s, 18 ps, 12.1%; branch 2 at q = (1/5, 0, 0), ×6, 30 cm⁻¹, 2.9 km/s, 20 ps, 10.0%; branch 1 at q = (1/5, 0, 0), ×6, 29 cm⁻¹, 2.8 km/s, 21 ps, 9.9%; branch 2 at q = (1/5, 1/5, 0), ×12, 41 cm⁻¹, 2.5 km/s, 11 ps, 7.1%; branch 1 at q = (1/5, 1/5, 1/5), ×8, 46 cm⁻¹, 2.4 km/s, 9.8 ps, 3.3%; branch 2 at q = (1/5, 1/5, 1/5), ×8, 47 cm⁻¹, 2.2 km/s, 8.1 ps, 2.4%; branch 4 at q = (1/5, 1/5, 0), ×12, 68 cm⁻¹, 2.2 km/s, 4.3 ps, 2.1%. The modes nearest Γ also stand for the longer waves that the mesh misses, so their shares, and those of the lowest frequencies, depend on the mesh.", "It would be 14% higher without four-phonon scattering, 2% higher with one isotope of each element, and the same by relaxation times, which treat every collision as resisting the flow. Tunnelling between modes gives 10% of it, or 0.21 W/(m K), which is left out of the shares of the heat above. Our own correction for the longest sound waves, which phono3py's mesh samples poorly, gives 22% of the conductivity. In grains of 100 nm, whose walls scatter every phonon, it is 1.56 W/(m K), or 73% as much. That includes 0.21 W/(m K) of tunnelling, which was calculated again with the walls' scattering added to the modes' widths. Of the heat in those grains, tunnelling aside, half is carried below 47 cm⁻¹ and nine tenths below 150, and the lowest three branches carry 66%. Tunnelling isn't calculated again for the mean values without four-phonon scattering and with one isotope of each element, but is held at 0.21 W/(m K).", "By the fitted force constants, the lowest optical mode at Γ is 61 cm⁻¹, with 99% of its kinetic energy on Sr; and the lowest mode of the waves that double the cell, at X, is 57 cm⁻¹, moving the atoms mostly across the wavevector, with 86% of its kinetic energy on Sr. A mode can be low because its atoms are heavy, so these shares needn't show which atom is held most loosely.", "At 300 K its phonons are strongly damped. Heat then also shifts their frequencies, which is left out, and can change the value by a third or more. The widths and the four-phonon share may be too high, and the conductivity too low, since the crystal has stiff bonds, with phonons up to 1614 cm⁻¹, and where such bonds swing, as in a molecular ion, this method can overstate four-phonon scattering. Hydrogen's zero-point motion is large, and its effect on the force constants is left out. In our test, r²SCAN gave LiH 1.5 times its measured conductivity, and NaH 3 times a pressed pellet's.", "A separate calculation of its harmonic spectrum, by frozen waves, found no imaginary mode at its own wavevectors."]}, "run_times": {"this_property": ["Drawing of randomly displaced supercells: 3 s on 4 vCPUs (AMD EPYC).", "r²SCAN single point, 54 runs: from 10 s (84 atoms, 2×2×2 k-mesh) to 72 s (140 atoms, 12 k-points) on 16 vCPUs, summing to 22 min.", "r²SCAN DFPT permittivity and Born charges with their ground state (28 atoms, 54 k-points, further k-points of its own for the field's response): 13 s on 16 vCPUs (AMD EPYC).", "phono3py and FourPhonon, phonon Boltzmann transport with three-phonon scattering and randomly sampled four-phonon processes, after a fit of force constants to given forces (28 atoms, 125 three-phonon q-points): 1.8 min on 16 vCPUs (Intel Xeon).", "Together these used 6.3 vCPU-hours."]}}